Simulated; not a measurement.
{"formula": "Ca3SeS2", "space_group": "Immm", "property": "band gap", "method": {"name": "HSE06, without phonons or spin–orbit coupling, but for the values that name the coupling", "program": "dft", "known_error": "In our tests on 150 semiconductors to which it gave 1 to 4 eV, HSE06 missed the measured gap by 0.3 eV on average, and was up to about 1 eV too narrow in ionic ones."}, "notes": ["In our tests on 16 gaps under 4 eV, HSE06 with the coupling was 0.2 eV narrower than measured on average, and it can be 1 eV narrower in an ionic crystal.", "Coordinates of k are in the reciprocal axes of the conventional cell."], "structure": {"cell": {"a": 4.08, "b": 5.783, "c": 12.256}, "sites": [["Ca", "2a", 0, 0, 0], ["Ca", "4i", 0, 0, 0.3273], ["Se", "2d", 0.5, 0, 0.5], ["S", "4j", 0.5, 0, 0.1661]], "relaxed_in": "r²SCAN", "starting_structure": "a calculated one from the Alexandria database"}, "values": {"band_gap_eV": 3.18, "gap_type": "indirect", "valence_top_at": "Γ", "conduction_bottom_at": "zone-boundary point k = (0.5, 0, 0.5)", "least_direct_gap_eV": 3.75, "least_direct_gap_at": "zone-boundary point k = (0, 0, 1)", "band_gap_with_spin_orbit_eV": 3.12}, "ground_state": {"method": "r²SCAN", "program": "dft", "energy_above_hull_meV_per_atom": 9, "band_gap_eV": 2.63, "magnetic_order": "none"}, "notes_on_the_results": {"notes": ["The gap with spin–orbit coupling is HSE06's, less the 0.06 eV that the coupling takes from the gap in r²SCAN on this structure."]}, "run_times": {"this_property": ["HSE06 single point with band energies (6 atoms, 72 k-points, bands at 1 k-point): 11 s on 16 vCPUs (AMD EPYC).", "r²SCAN+SOC single point with band energies (6 atoms, 64 k-points, with a search for the band edges over many further k-points): 14 s on 16 vCPUs (Intel Xeon).", "Together these used 6.7 vCPU-minutes.", "Of these, the runs added for a study of the band edges with spin–orbit coupling (methods run: r²SCAN+SOC) used 3.7 vCPU-minutes.", "A calculation may also rest on runs that weren't added for it."]}}